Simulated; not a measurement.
{"formula": "Sr3V2O6", "space_group": "P-1", "property": "infrared spectrum", "method": {"name": "r²SCAN+U (U = 1 eV on V), from the harmonic vibrations at Γ and the Born charges, with those charges from Berry phases, and with the electronic permittivity in HSE06", "program": "dft", "known_error": "In our tests of r²SCAN on 200 measured infrared and Raman lines of 41 crystals, half of the frequencies were within 1.6% and nine in ten within 7%, soft ones worst, but no intensity was compared with a measurement; none of those tests was on a magnet."}, "notes": ["In our tests HSE06's electronic permittivity was 5% below the measured one in MnO, and 7 to 25% below PBEsol+U's in four oxides.", "By symmetry, the optical modes are 30Ag, seen in Raman spectra alone; and 33Au, seen in infrared spectra alone.", "Only a few kinds of bond are examined in naming a mode's motion, so it may also stretch others.", "The magnetic order has less symmetry than the atoms, and the modes are averaged over its domains, so any splitting that it causes is left out.", "The lines are at their harmonic, transverse frequencies. Stability away from Γ wasn't calculated. Intensities are areas, averaged over directions and for a mole of the formula as it's written. A relative one has the largest as 100, and is null where symmetry forbids the line. Only the main shares of the kinetic energy are given.", "The remaining notes are on the crystal's structure and ground state.", "In our tests on oxides, the gap in r²SCAN with a U missed measured ones by 0.5 eV on average, and was about as often too wide as too narrow.", "r²SCAN+U can choose the wrong magnetic order, or give one to a crystal that really has none.", "With a U, an order of the d orbitals can distort a crystal far more than it really does."], "caution": "The crystal's structure or ground state is in some doubt; see the notes after the results.", "values": {"infrared_active_lines": 33, "strongest_line_cm-1": 307, "its_intensity_km_per_mol": 1411, "total_intensity_km_per_mol": 8025, "highest_polar_longitudinal_frequency_cm-1": 623, "lines": [{"frequency_cm-1": 51, "symmetry": "Ag", "relative_intensity": null, "raman_active": true, "kinetic_energy": "Sr 49%, V 29%, O 22%"}, {"frequency_cm-1": 114, "symmetry": "Ag", "relative_intensity": null, "raman_active": true, "kinetic_energy": "Sr 98%"}, {"frequency_cm-1": 121, "symmetry": "Ag", "relative_intensity": null, "raman_active": true, "kinetic_energy": "Sr 91%"}, {"frequency_cm-1": 123, "symmetry": "Au", "relative_intensity": 4, "raman_active": false, "kinetic_energy": "Sr 89%"}, {"frequency_cm-1": 126, "symmetry": "Au", "relative_intensity": 0, "raman_active": false, "kinetic_energy": "Sr 93%"}, {"frequency_cm-1": 127, "symmetry": "Au", "relative_intensity": 0, "raman_active": false, "kinetic_energy": "Sr 97%"}, {"frequency_cm-1": 127, "symmetry": "Ag", "relative_intensity": null, "raman_active": true, "kinetic_energy": "Sr 95%"}, {"frequency_cm-1": 131, "symmetry": "Ag", "relative_intensity": null, "raman_active": true, "kinetic_energy": "Sr 99%"}, {"frequency_cm-1": 145, "symmetry": "Au", "relative_intensity": 7, "raman_active": false, "kinetic_energy": "Sr 45%, V 41%"}, {"frequency_cm-1": 147, "symmetry": "Au", "relative_intensity": 12, "raman_active": false, "kinetic_energy": "Sr 51%, V 31%, O 18%"}, {"frequency_cm-1": 148, "symmetry": "Ag", "relative_intensity": null, "raman_active": true, "kinetic_energy": "Sr 84%"}, {"frequency_cm-1": 152, "symmetry": "Au", "relative_intensity": 3, "raman_active": false, "kinetic_energy": "Sr 63%, V 27%"}, {"frequency_cm-1": 165, "symmetry": "Au", "relative_intensity": 21, "raman_active": false, "kinetic_energy": "Sr 64%, O 23%"}, {"frequency_cm-1": 167, "symmetry": "Ag", "relative_intensity": null, "raman_active": true, "kinetic_energy": "Sr 80%"}, {"frequency_cm-1": 171, "symmetry": "Ag", "relative_intensity": null, "raman_active": true, "kinetic_energy": "Sr 82%"}, {"frequency_cm-1": 172, "symmetry": "Ag", "relative_intensity": null, "raman_active": true, "kinetic_energy": "Sr 72%"}, {"frequency_cm-1": 173, "symmetry": "Au", "relative_intensity": 0, "raman_active": false, "kinetic_energy": "Sr 93%"}, {"frequency_cm-1": 193, "symmetry": "Ag", "relative_intensity": null, "raman_active": true, "kinetic_energy": "O 61%, Sr 21%, V 18%"}, {"frequency_cm-1": 201, "symmetry": "Au", "relative_intensity": 42, "raman_active": false, "kinetic_energy": "Sr 39%, O 32%, V 29%"}, {"frequency_cm-1": 203, "symmetry": "Au", "relative_intensity": 28, "raman_active": false, "kinetic_energy": "V 44%, Sr 34%, O 23%"}, {"frequency_cm-1": 204, "symmetry": "Ag", "relative_intensity": null, "raman_active": true, "kinetic_energy": "O 47%, Sr 37%, V 17%"}, {"frequency_cm-1": 210, "symmetry": "Ag", "relative_intensity": null, "raman_active": true, "kinetic_energy": "O 76%, Sr 23%"}, {"frequency_cm-1": 215, "symmetry": "Au", "relative_intensity": 5, "raman_active": false, "kinetic_energy": "V 45%, O 40%, Sr 15%"}, {"frequency_cm-1": 216, "symmetry": "Ag", "relative_intensity": null, "raman_active": true, "kinetic_energy": "O 94%"}, {"frequency_cm-1": 218, "symmetry": "Au", "relative_intensity": 5, "raman_active": false, "kinetic_energy": "V 50%, O 38%"}, {"frequency_cm-1": 231, "symmetry": "Ag", "relative_intensity": null, "raman_active": true, "kinetic_energy": "Sr 51%, O 42%"}, {"frequency_cm-1": 242, "symmetry": "Au", "relative_intensity": 0, "raman_active": false, "kinetic_energy": "O 96%"}, {"frequency_cm-1": 258, "symmetry": "Au", "relative_intensity": 4, "raman_active": false, "kinetic_energy": "V 63%, O 31%"}, {"frequency_cm-1": 263, "symmetry": "Au", "relative_intensity": 0, "raman_active": false, "kinetic_energy": "O 69%, V 26%"}, {"frequency_cm-1": 268, "symmetry": "Ag", "relative_intensity": null, "raman_active": true, "kinetic_energy": "O 96%", "motion": "stretches V–O"}, {"frequency_cm-1": 282, "symmetry": "Ag", "relative_intensity": null, "raman_active": true, "kinetic_energy": "V 58%, O 40%"}, {"frequency_cm-1": 302, "symmetry": "Au", "relative_intensity": 0, "raman_active": false, "kinetic_energy": "V 58%, O 37%"}, {"frequency_cm-1": 307, "symmetry": "Au", "relative_intensity": 100, "raman_active": false, "kinetic_energy": "O 71%, V 26%", "motion": "stretches V–O"}, {"frequency_cm-1": 310, "symmetry": "Ag", "relative_intensity": null, "raman_active": true, "kinetic_energy": "O 69%, V 28%", "motion": "stretches V–O"}, {"frequency_cm-1": 323, "symmetry": "Ag", "relative_intensity": null, "raman_active": true, "kinetic_energy": "O 66%, V 32%", "motion": "stretches V–O"}, {"frequency_cm-1": 325, "symmetry": "Au", "relative_intensity": 79, "raman_active": false, "kinetic_energy": "O 68%, V 28%", "motion": "stretches V–O"}, {"frequency_cm-1": 330, "symmetry": "Au", "relative_intensity": 7, "raman_active": false, "kinetic_energy": "O 95%", "motion": "stretches V–O"}, {"frequency_cm-1": 339, "symmetry": "Ag", "relative_intensity": null, "raman_active": true, "kinetic_energy": "O 98%"}, {"frequency_cm-1": 347, "symmetry": "Ag", "relative_intensity": null, "raman_active": true, "kinetic_energy": "O 98%"}, {"frequency_cm-1": 367, "symmetry": "Au", "relative_intensity": 11, "raman_active": false, "kinetic_energy": "O 95%", "motion": "stretches V–O"}, {"frequency_cm-1": 373, "symmetry": "Au", "relative_intensity": 18, "raman_active": false, "kinetic_energy": "O 92%", "motion": "stretches V–O"}, {"frequency_cm-1": 382, "symmetry": "Au", "relative_intensity": 7, "raman_active": false, "kinetic_energy": "O 76%, V 22%"}, {"frequency_cm-1": 385, "symmetry": "Ag", "relative_intensity": null, "raman_active": true, "kinetic_energy": "O 94%"}, {"frequency_cm-1": 386, "symmetry": "Au", "relative_intensity": 6, "raman_active": false, "kinetic_energy": "O 73%, V 26%"}, {"frequency_cm-1": 387, "symmetry": "Ag", "relative_intensity": null, "raman_active": true, "kinetic_energy": "O 92%"}, {"frequency_cm-1": 398, "symmetry": "Au", "relative_intensity": 22, "raman_active": false, "kinetic_energy": "V 57%, O 43%"}, {"frequency_cm-1": 406, "symmetry": "Ag", "relative_intensity": null, "raman_active": true, "kinetic_energy": "O 71%, V 27%", "motion": "stretches V–O"}, {"frequency_cm-1": 411, "symmetry": "Au", "relative_intensity": 20, "raman_active": false, "kinetic_energy": "V 51%, O 49%"}, {"frequency_cm-1": 420, "symmetry": "Au", "relative_intensity": 31, "raman_active": false, "kinetic_energy": "O 66%, V 34%"}, {"frequency_cm-1": 472, "symmetry": "Au", "relative_intensity": 7, "raman_active": false, "kinetic_energy": "O 76%, V 24%", "motion": "stretches V–O"}, {"frequency_cm-1": 474, "symmetry": "Au", "relative_intensity": 7, "raman_active": false, "kinetic_energy": "O 75%, V 25%", "motion": "stretches V–O"}, {"frequency_cm-1": 478, "symmetry": "Ag", "relative_intensity": null, "raman_active": true, "kinetic_energy": "O 100%", "motion": "stretches V–O"}, {"frequency_cm-1": 486, "symmetry": "Ag", "relative_intensity": null, "raman_active": true, "kinetic_energy": "O 99%", "motion": "stretches V–O"}, {"frequency_cm-1": 498, "symmetry": "Ag", "relative_intensity": null, "raman_active": true, "kinetic_energy": "O 100%", "motion": "stretches V–O"}, {"frequency_cm-1": 514, "symmetry": "Au", "relative_intensity": 23, "raman_active": false, "kinetic_energy": "O 83%, V 16%", "motion": "stretches V–O"}, {"frequency_cm-1": 516, "symmetry": "Au", "relative_intensity": 12, "raman_active": false, "kinetic_energy": "O 73%, V 27%", "motion": "stretches V–O"}, {"frequency_cm-1": 538, "symmetry": "Au", "relative_intensity": 42, "raman_active": false, "kinetic_energy": "O 80%, V 19%", "motion": "stretches V–O"}, {"frequency_cm-1": 540, "symmetry": "Ag", "relative_intensity": null, "raman_active": true, "kinetic_energy": "O 96%", "motion": "stretches V–O"}, {"frequency_cm-1": 546, "symmetry": "Au", "relative_intensity": 42, "raman_active": false, "kinetic_energy": "O 81%, V 18%", "motion": "stretches V–O"}, {"frequency_cm-1": 546, "symmetry": "Ag", "relative_intensity": null, "raman_active": true, "kinetic_energy": "O 95%", "motion": "stretches V–O"}, {"frequency_cm-1": 567, "symmetry": "Au", "relative_intensity": 0, "raman_active": false, "kinetic_energy": "O 99%", "motion": "stretches V–O"}, {"frequency_cm-1": 576, "symmetry": "Ag", "relative_intensity": null, "raman_active": true, "kinetic_energy": "O 99%", "motion": "stretches V–O"}, {"frequency_cm-1": 627, "symmetry": "Ag", "relative_intensity": null, "raman_active": true, "kinetic_energy": "O 100%", "motion": "stretches V–O"}]}, "structure": {"cell": {"a": 6.612, "b": 6.648, "c": 6.663, "alpha": 93.15, "beta": 93.22, "gamma": 93.22}, "sites": [["Sr", "2i", 0.117, 0.7449, 0.3833], ["Sr", "2i", 0.2485, 0.6149, 0.8854], ["Sr", "2i", 0.3819, 0.1181, 0.7536], ["V", "1a", 0, 0, 0], ["V", "1h", 0.5, 0.5, 0.5], ["V", "2i", 0.2519, 0.2447, 0.2533], ["O", "2i", 0.0227, 0.8972, 0.7106], ["O", "2i", 0.0973, 0.2864, 0.9686], ["O", "2i", 0.2128, 0.4044, 0.5339], ["O", "2i", 0.2886, 0.9688, 0.0971], ["O", "2i", 0.4005, 0.528, 0.2132], ["O", "2i", 0.4769, 0.7904, 0.6019]], "relaxed_in": "r²SCAN+U (U = 1 eV on V)", "starting_structure": "a guess, made by putting other elements into another crystal's structure, and relaxing or resizing it with learned potentials"}, "ground_state": {"method": "r²SCAN+U", "program": "dft", "energy_above_hull_meV_per_atom": 0, "magnetic_order": "antiferromagnetic"}, "notes_on_the_results": {"notes": ["The Born charges, as means over directions and each element's atoms, are 2.64 for Sr, 2.93 for V and −2.30 for O. A line's dipole needn't follow from the mean Born charges, since their principal values run from 1.79 to 5.71 for V and from −3.02 to −1.49 for O.", "The remaining notes are on the crystal's structure and ground state.", "The crystal's structure is within 0.1 Å of space group C2/c.", "The crystal's relaxation began in space group R-3c with 22 atoms in the primitive cell, and didn't keep that symmetry.", "The lowest calculated mixture of competing phases rests on the fitted energy of V, with which that metal's compounds are usually off by 0.1 eV for each of its atoms, and seldom by over 0.3. Alloys and other metal-rich compounds of V are left out in r²SCAN+U, and one of them might lower the mixture."]}, "run_times": {"this_property": ["r²SCAN+U finite-difference Γ-point phonons with their ground state (44 atoms, 40 k-points, spin-polarised): 2.9 h on 16 vCPUs (AMD EPYC).", "r²SCAN+U single point with Berry-phase polarisation, 133 runs (44 atoms, 96 k-points, spin-polarised): 2.0 to 5.8 min each on 16 vCPUs (AMD EPYC), summing to 9.4 h.", "HSE06 single point (44 atoms, 18 k-points, spin-polarised): 5.4 h on 16 vCPUs (AMD EPYC).", "HSE06 DFPT permittivity and Born charges with their ground state (44 atoms, 18 k-points, further k-points of its own for the field's response, spin-polarised): 35 min on 32 vCPUs (AMD EPYC).", "Together these used 301 vCPU-hours."]}}